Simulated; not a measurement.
{"series": "desorption of a radical, as the crystal changes (reaction: CH₃* → CH₃(g); face: (0001); cover of the other sites: H; other atom's group: H)", "what_changes": "the crystal", "about": "These values are gathered from the members' own records, and the series may have further members that aren't given here. A pair of members is compared in the methods that have both. The methods disagree on it if two put it in opposite orders, each by more than any stated margin, and it's otherwise too close to tell if one is within that margin. Signs are counted likewise. A percentage is null where the mean size is within the margin. Agreement between methods doesn't show that they're right.", "quantities": [{"quantity": "the desorption energy, in eV", "methods_and_checks": ["Plane-wave PAW DFT on slabs in the DFT code, with no zero-point terms. A learned potential proposed the structures, r²SCAN+rVV10 converged them, and any other method is a single point on those. Too few measurements were found to check this sort of step. Against the measured barrier to methyl's desorption from GaAs(001), whose face and coverage needn't be ours, r²SCAN+rVV10 was 0.37 eV too low (19% of its size). On the same structures the error was 0.26 eV (13%) in HSE06-D3(BJ), 0.36 eV (18%) in rev-vdW-DF2, 0.74 eV (38%) in RPBE. RPBE has no dispersion term, so can put a state that dispersion binds, as it does a large adsorbed molecule, far too high. The methods' agreement is therefore also counted without it."], "members": [{"member": "4H-SiC, at a surface Si atom", "r²SCAN+rVV10": 3.76, "HSE06-D3(BJ)": 4.01, "rev-vdW-DF2": 3.86, "RPBE": 3.28, "ωB97M-V": 4.22}, {"member": "GaN, at a surface Ga atom, with one top atom in four uncovered", "r²SCAN+rVV10": 3.28, "HSE06-D3(BJ)": 3.51, "rev-vdW-DF2": 3.34, "RPBE": 2.87, "ωB97M-V": 3.63}, {"member": "InN, at a surface In atom, with one top atom in four uncovered", "r²SCAN+rVV10": 2.2, "HSE06-D3(BJ)": 2.4, "rev-vdW-DF2": 2.22, "RPBE": 1.9}], "agreement": {"margin": 0.03, "all methods but RPBE": {"on_each_member's_sign": {"agree": 3, "disagree": 0}, "on_each_pair's_order": {"agree": 3, "disagree": 0}}, "all methods": {"on_each_member's_sign": {"agree": 3, "disagree": 0}, "on_each_pair's_order": {"agree": 3, "disagree": 0}}, "HSE06-D3(BJ) against r²SCAN+rVV10": {"on_each_member's_sign": {"agree": 3, "disagree": 0}, "on_each_pair's_order": {"agree": 3, "disagree": 0}, "mean_difference": 0.227, "mean_absolute_difference_as_percent_of_the_mean_size": 7.4, "mean_absolute_difference_in_changes_between_members_as_percent_of_their_mean_size": 3.2}, "rev-vdW-DF2 against r²SCAN+rVV10": {"on_each_member's_sign": {"agree": 3, "disagree": 0}, "on_each_pair's_order": {"agree": 3, "disagree": 0}, "mean_difference": 0.06, "mean_absolute_difference_as_percent_of_the_mean_size": 1.9, "mean_absolute_difference_in_changes_between_members_as_percent_of_their_mean_size": 5.1}, "ωB97M-V against r²SCAN+rVV10": {"on_each_member's_sign": {"agree": 2, "disagree": 0}, "on_each_pair's_order": {"agree": 1, "disagree": 0}, "mean_difference": 0.405, "mean_absolute_difference_as_percent_of_the_mean_size": 11.5, "mean_absolute_difference_in_changes_between_members_as_percent_of_their_mean_size": 22.9}, "RPBE against r²SCAN+rVV10": {"on_each_member's_sign": {"agree": 3, "disagree": 0}, "on_each_pair's_order": {"agree": 3, "disagree": 0}, "mean_difference": -0.397, "mean_absolute_difference_as_percent_of_the_mean_size": 12.9, "mean_absolute_difference_in_changes_between_members_as_percent_of_their_mean_size": 11.5}}}]}